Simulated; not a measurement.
{"formula": "LaMnFeC2", "space_group": "I-4m2", "property": "band gap", "method": {"name": "HSE06, without phonons or spin–orbit coupling", "program": "dft", "known_error": "In our tests HSE06 closed several narrow gaps, of up to 0.3 eV, and an optical one of 0.75 eV. A zero can also be false where the real crystal has a lower symmetry."}, "notes": ["The remaining notes are on the crystal's structure and ground state.", "r²SCAN puts the magnetic metals Cr, Fe and Co too low in energy beside many of their compounds, so one that has been made can seem unstable, most of all where that element is among its competing phases.", "r²SCAN can give a metal moments that are too large, or that the real one lacks, and can choose the wrong order."], "structure": {"cell": {"a": 3.391, "c": 10.97}, "sites": [["La", "2a", 0, 0, 0], ["Mn", "2c", 0, 0.5, 0.25], ["Fe", "2d", 0, 0.5, 0.75], ["C", "4e", 0, 0, 0.344]], "relaxed_in": "r²SCAN", "starting_structure": "a calculated one from the Alexandria database"}, "values": {"band_gap_eV": 0.0}, "ground_state": {"method": "r²SCAN", "program": "dft", "energy_above_hull_meV_per_atom": 101, "band_gap_eV": 0.0, "magnetic_order": "ferromagnetic"}, "notes_on_the_results": {"notes": ["Neither spin has a gap at the Fermi level in HSE06."]}, "run_times": {"this_property": ["HSE06 single point with band energies (5 atoms, 243 k-points, bands at 7 k-points, spin-polarised): 31 s on 16 vCPUs (AMD EPYC).", "HSE06 single point (5 atoms, 243 k-points, spin-polarised): 19 s on 16 vCPUs (AMD EPYC).", "Together these used 13 vCPU-minutes."]}}